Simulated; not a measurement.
{"material": "Pm-3m TiRu(110) on Fm-3m Rh₂P(110)", "family": "joints between two conductors", "design": {"substrate": "Rh2P", "film": "TiRu", "fit": 1}, "method": "One abrupt interface between two stoichiometric slabs in vacuum, at 0 K, with the film strained to the substrate. Indices are on the axes of each space group's standard setting. Each crystal was relaxed beforehand in r²SCAN+rVV10 in VASP. The learned potential PET-MAD ranked its faces and endings, and with D3 chose the arrangement, and but for magnetic metals and some other magnets set the film's thinning and inner displacements and each slab's far face, which DFT holds as they are. r²SCAN+rVV10 in our DFT code (PAW, 480 eV, dipole correction) relaxed up to 6 Å on each side of the interface, and the same atoms of each slab alone, for up to three pairs of endings. The values are those of the pair with the highest work of separation less the cost of its two cuts, which is the potential's less what the bare slabs gain in DFT.", "check_against_measurements": {"summary": "The works were compared with published values for 30 pairs. The 6 pairs of solid elements, whose values rest on estimated surface energies, were 0.27 J/m² off (root mean square), but the 24 of a metal on a carbide, nitride or boride, mostly measured as liquid drops and then raised by 28% (the median by which the solid metals' calculated surface energies exceed their liquids' measured surface tensions), were 1.3 J/m² too high on average, and their differences hardly beat predicting none (1.15 against 1.26 J/m²). The work functions of 41 faces, nearly all of elements, were 0.31 eV off, and 0.11 eV too low on average. Works between other compounds, and the distance, are unchecked. About a fifth of the library was added after this comparison: most of its magnets, ordered alloys and semimetals, every crystal of over 24 atoms, and those with Pr, Nd or a noble gas.", "properties": {"work of separation": {"bar": "missed, with an error in a change of 1.18 J/m², against a bar of 0.45 and 1.44 for predicting no change", "least_change_taken_as_resolved": "1.45 J/m²"}, "contact potential": {"bar": "missed, with an error in a change of 0.41 eV, against a bar of 0.30 and 0.82 for predicting no change", "least_change_taken_as_resolved": "0.45 eV"}}}, "warnings": ["Nothing tests how far the two crystals would react in time, or whether this interface could be grown. Other faces, endings or oxygen contents can give very different values."], "substrate": {"formula": "Rh2P", "space_group": "Fm-3m", "lattice_lengths_A": [5.498, 5.498, 5.498], "face": "(110)", "cells_in_the_ending": 1, "outer_planes_before_relaxing": "Rh₂P, Rh₂P at 1.9 Å", "on_the_relaxed_bare_face": "each element's outermost atom lies at a depth of 0.0 Å for Rh and 0.0 Å for P", "bare_work_function_eV": 4.88}, "film": {"formula": "TiRu", "space_group": "Pm-3m", "lattice_lengths_A": [3.064, 3.064, 3.064], "face": "(110)", "cells_in_the_ending": 1, "outer_planes_before_relaxing": "TiRu, TiRu at 2.2 Å", "on_the_relaxed_bare_face": "each element's outermost atom lies at a depth of 0.0 Å for Ti and 0.1 Å for Ru", "note": "The lattice lengths are the unstrained crystal's, and the bare levels the strained film's.", "bare_work_function_eV": 4.47}, "fit": "3 cells of TiRu(110) on 2 of Rh₂P(110), with [1-11] along [001], in 42.7 Å² and 72 atoms; the film is strained by +3.6% and +3.6% in the plane and −2.4% along its normal", "values": {"work_of_separation_J_per_m2": 4.2, "shortest_distance_across_A": 2.45, "contact_potential_eV": -0.4}, "standard_errors": {}, "definitions": {"work_of_separation_J_per_m2": "The energy to part the interface into two relaxed slabs, with the film still strained.", "shortest_distance_across_A": "The shortest distance between an atom of the substrate and one of the film.", "contact_potential_eV": "The film's work function less the substrate's, on the bare faces that join."}, "search": ["the learned potential PET-MAD, with D3's dispersion, relaxed 32 placings, and has a work of separation of 4.60 J/m² for this one", "Rh₂P ends, before relaxing and in one cell of its face, in Rh₂P, Rh₂P at 1.9 Å", "TiRu ends, before relaxing and in one cell of its face, in TiRu, TiRu at 2.2 Å"], "other_endings": [], "bonding": "shortest distance across 2.45 Å (Ru–P, the film's atom first); contacts within 1.17 times their covalent radii and 0.7 Å of both atoms' shortest: Ru–P 4.7 per nm² at 2.45 Å, Ti–Rh 14.0 per nm² at 2.47–2.98 Å, Ru–Rh 14.0 per nm² at 2.62–3.09 Å, Ti–P 4.7 per nm² at 2.63–2.70 Å", "structure": {"cell_A": [[0.0, 5.498, 0.0], [-7.775, 0.0, 0.0], [0.0, 0.0, 35.84]], "symbols": "Rh Rh P Rh Rh P Rh Rh P Rh Rh P Rh Rh P Rh Rh P Rh Rh P Rh Rh P Rh Rh P Rh Rh P Rh Rh P Rh Rh P Ti Ru Ti Ru Ti Ru Ti Ru Ti Ru Ti Ru Ti Ru Ti Ru Ti Ru Ti Ru Ti Ru Ti Ru Ti Ru Ti Ru Ti Ru Ti Ru Ti Ru Ti Ru", "substrate_atoms": 36, "positions_from_the_learned_potential_A": [[-7.77, 4.12, 6.78], [-3.89, 1.38, 6.78], [-1.94, 2.75, 6.81], [-1.94, 1.37, 8.69], [-1.94, 4.13, 8.69], [-3.89, 0.0, 8.65], [-3.89, 4.13, 10.6], [-0.0, 1.37, 10.6], [-1.94, 2.75, 10.61], [-1.93, 1.36, 12.52], [-1.94, 4.12, 12.53], [-3.89, 0.0, 12.54], [-3.86, 4.11, 14.48], [-3.88, 1.37, 14.44], [-1.94, 2.71, 14.43], [-1.98, 1.29, 16.4], [-1.93, 3.99, 16.49], [-3.83, 5.44, 16.42], [-3.89, 4.12, 6.78], [-0.0, 1.38, 6.78], [-5.83, 2.75, 6.81], [-5.83, 1.37, 8.69], [-5.83, 4.13, 8.69], [-7.78, 0.0, 8.65], [-7.77, 4.13, 10.6], [-3.89, 1.37, 10.6], [-5.83, 2.75, 10.61], [-5.84, 1.39, 12.54], [-5.83, 4.13, 12.55], [-7.77, 5.5, 12.55], [-0.03, 4.13, 14.49], [-0.0, 1.38, 14.49], [-5.83, 2.79, 14.48], [-5.71, 1.49, 16.41], [-5.86, 4.27, 16.38], [-0.0, 0.05, 16.43], [-2.84, 3.31, 29.06], [-5.44, 2.39, 28.92], [-4.14, 1.48, 27.03], [-4.15, 4.23, 26.96], [-2.85, 3.31, 24.86], [-5.44, 2.4, 24.84], [-4.16, 1.47, 22.76], [-4.15, 4.23, 22.76], [-2.85, 3.31, 20.64], [-5.45, 2.39, 20.6], [-4.12, 1.59, 18.42], [-4.12, 4.28, 18.56], [-5.44, 5.15, 29.06], [-0.25, 4.23, 28.92], [-6.74, 3.31, 27.03], [-6.74, 0.56, 26.96], [-5.44, 5.15, 24.86], [-0.26, 4.23, 24.84], [-6.73, 3.32, 22.76], [-6.73, 0.57, 22.77], [-5.45, 5.13, 20.59], [-0.25, 4.22, 20.7], [-6.8, 3.19, 18.43], [-6.8, 0.48, 18.62], [-0.25, 1.48, 29.06], [-2.84, 0.56, 28.92], [-1.55, 5.14, 27.03], [-1.55, 2.4, 26.96], [-0.26, 1.48, 24.86], [-2.85, 0.56, 24.84], [-1.55, 5.14, 22.77], [-1.56, 2.4, 22.78], [-0.25, 1.5, 20.66], [-2.86, 0.58, 20.66], [-1.53, 5.22, 18.63], [-1.56, 2.46, 18.7]], "relaxed_positions_A": [[-7.77, 4.12, 6.78], [-3.89, 1.38, 6.78], [-1.94, 2.75, 6.81], [-1.94, 1.37, 8.69], [-1.94, 4.13, 8.69], [-3.89, 0.0, 8.65], [-3.89, 4.13, 10.6], [-0.0, 1.37, 10.6], [-1.94, 2.75, 10.61], [-1.93, 1.35, 12.52], [-1.94, 4.11, 12.54], [-3.89, -0.01, 12.56], [-3.85, 4.1, 14.51], [-3.87, 1.36, 14.47], [-1.94, 2.7, 14.42], [-1.96, 1.25, 16.44], [-1.92, 3.96, 16.51], [-3.83, 5.44, 16.46], [-3.89, 4.12, 6.78], [-0.0, 1.38, 6.78], [-5.83, 2.75, 6.81], [-5.83, 1.37, 8.69], [-5.83, 4.13, 8.69], [-7.78, 0.0, 8.65], [-7.77, 4.13, 10.6], [-3.89, 1.37, 10.6], [-5.83, 2.75, 10.61], [-5.84, 1.38, 12.55], [-5.83, 4.12, 12.57], [-7.77, 5.49, 12.57], [-0.03, 4.12, 14.53], [-0.01, 1.38, 14.52], [-5.83, 2.77, 14.5], [-5.71, 1.44, 16.43], [-5.84, 4.23, 16.42], [0.02, 0.02, 16.46], [-2.86, 3.34, 29.06], [-5.45, 2.42, 28.92], [-4.16, 1.5, 27.03], [-4.16, 4.25, 26.97], [-2.86, 3.34, 24.86], [-5.45, 2.42, 24.84], [-4.16, 1.5, 22.75], [-4.17, 4.25, 22.77], [-2.86, 3.34, 20.65], [-5.46, 2.42, 20.63], [-4.13, 1.65, 18.44], [-4.18, 4.29, 18.6], [-5.45, 5.17, 29.06], [-0.27, 4.25, 28.92], [-6.75, 3.34, 27.03], [-6.75, 0.59, 26.97], [-5.46, 5.17, 24.86], [-0.27, 4.25, 24.84], [-6.75, 3.35, 22.76], [-6.74, 0.59, 22.78], [-5.45, 5.17, 20.61], [-0.27, 4.25, 20.72], [-6.8, 3.22, 18.45], [-6.83, 0.52, 18.67], [-0.26, 1.51, 29.06], [-2.86, 0.59, 28.92], [-1.56, 5.17, 27.03], [-1.57, 2.42, 26.97], [-0.27, 1.51, 24.86], [-2.86, 0.59, 24.84], [-1.56, 5.17, 22.77], [-1.57, 2.42, 22.79], [-0.26, 1.52, 20.68], [-2.86, 0.6, 20.68], [-1.55, 5.24, 18.63], [-1.55, 2.48, 18.71]], "largest_force_eV_per_A": 0.024}, "run_times": ["structure search with the learned potential PET-MAD and D3 (72 atoms): 105 s on 16 vCPUs (Intel Xeon).", "r²SCAN+rVV10 relaxation of a slab in our DFT code, 3 runs (36 to 72 atoms): 50 to 154 s each on 16 vCPUs (AMD EPYC, Intel Xeon).", "r²SCAN+rVV10 single point of a slab in our DFT code, 3 runs (36 to 72 atoms): 38 to 291 s each on 16 vCPUs (Intel Xeon)."]}